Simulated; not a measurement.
{"formula": "CeHf7O16", "space_group": "P1", "property": "electric field gradients and quadrupole couplings", "method": {"name": "r²SCAN", "program": "dft", "known_error": "In our tests on 74 crystals, 83 quadrupole couplings of various elements lay typically 10% from the measured ones, and within 25% four times in five, though small ones can be far off."}, "notes": ["The gradients are for atoms at rest. Vzz is the tensor's principal value of largest size. A coupling is the size of eQVzz/h, for the isotope's tabulated quadrupole moment Q (Stone, IAEA, INDC(NDS)-0833, 2021). A site's number counts its element's sites in the structure's order.", "Spin–orbit coupling is left out, which can move the gradients at and beside Ce and Hf. In our tests it moved some heavy elements' by next to nothing, and Bi's in Bi₂Se₃ by over half.", "The remaining notes are on the crystal's structure and ground state.", "The gap in r²SCAN is typically 20 to 30% too narrow, by our tests.", "With spin–orbit coupling a gap in r²SCAN is usually too narrow, so it needn't be nearer the real one than the gap without."], "caution": "Some of these results are doubtful; see the notes after them.", "structure": {"cell": {"a": 7.175, "b": 7.263, "c": 7.323, "alpha": 60.39, "beta": 60.82, "gamma": 89.68}, "sites": [["Ce", "1a", 0.0023, 0.0022, -0.0019], ["Hf", "1a", 0.0262, 0.5426, 0.9484], ["Hf", "1a", 0.0468, 0.026, 0.4463], ["Hf", "1a", 0.4942, 0.0048, 0.5104], ["Hf", "1a", 0.5095, 0.4938, 0.0093], ["Hf", "1a", 0.522, 0.0413, 0.9453], ["Hf", "1a", 0.5367, 0.5188, 0.4494], ["Hf", "1a", 0.9918, 0.5157, 0.5098], ["O", "1a", 0.0025, 0.3403, 0.8346], ["O", "1a", 0.1247, 0.8931, 0.7357], ["O", "1a", 0.1734, 0.8742, 0.2228], ["O", "1a", 0.1776, 0.3576, 0.1166], ["O", "1a", 0.3072, 0.4824, 0.3537], ["O", "1a", 0.3712, 0.6757, 0.6178], ["O", "1a", 0.4018, 0.1703, 0.697], ["O", "1a", 0.4065, 0.116, 0.2439], ["O", "1a", 0.4896, 0.8112, 0.8515], ["O", "1a", 0.6162, 0.3974, 0.7494], ["O", "1a", 0.6561, 0.8439, 0.1289], ["O", "1a", 0.6726, 0.3887, 0.2016], ["O", "1a", 0.8153, 0.0088, 0.3499], ["O", "1a", 0.8731, 0.1701, 0.6353], ["O", "1a", 0.8761, 0.6771, 0.7083], ["O", "1a", 0.8963, 0.6036, 0.2544]], "relaxed_in": "r²SCAN", "starting_structure": "an ordered model of a disordered alloy, made by putting other elements into a structure from the Materials Project or the Crystallography Open Database and relaxing it with the learned potential PET-OMat"}, "values": {"sites": {"Ce": {"Vzz_1e21_V_per_m2": -10.6, "asymmetry": 0.8}, "Hf1": {"Vzz_1e21_V_per_m2": -7.27, "asymmetry": 0.52, "isotope": "177Hf", "quadrupole_coupling_size_MHz": 592, "highest_NQR_line_MHz": 123}, "Hf2": {"Vzz_1e21_V_per_m2": -7.12, "asymmetry": 0.94, "isotope": "177Hf", "quadrupole_coupling_size_MHz": 580, "highest_NQR_line_MHz": 112}, "Hf3": {"Vzz_1e21_V_per_m2": -14.5, "asymmetry": 0.61, "isotope": "177Hf", "quadrupole_coupling_size_MHz": 1183, "highest_NQR_line_MHz": 244}, "Hf4": {"Vzz_1e21_V_per_m2": -9.82, "asymmetry": 0.57, "isotope": "177Hf", "quadrupole_coupling_size_MHz": 801, "highest_NQR_line_MHz": 166}, "Hf5": {"Vzz_1e21_V_per_m2": 11.5, "asymmetry": 0.97, "isotope": "177Hf", "quadrupole_coupling_size_MHz": 939, "highest_NQR_line_MHz": 181}, "Hf6": {"Vzz_1e21_V_per_m2": -17.2, "asymmetry": 0.5, "isotope": "177Hf", "quadrupole_coupling_size_MHz": 1403, "highest_NQR_line_MHz": 293}, "Hf7": {"Vzz_1e21_V_per_m2": 11.9, "asymmetry": 0.9, "isotope": "177Hf", "quadrupole_coupling_size_MHz": 973, "highest_NQR_line_MHz": 190}, "O1": {"Vzz_1e21_V_per_m2": 1.43, "asymmetry": 0.98, "isotope": "17O", "quadrupole_coupling_size_MHz": 0.886, "highest_NQR_line_MHz": 0.235}, "O2": {"Vzz_1e21_V_per_m2": 1.85, "asymmetry": 0.65, "Vzz_axis": "at 43° to its shortest bond (to Hf)", "isotope": "17O", "quadrupole_coupling_size_MHz": 1.15, "highest_NQR_line_MHz": 0.322}, "O3": {"Vzz_1e21_V_per_m2": 2.18, "asymmetry": 0.53, "Vzz_axis": "at 63° to its shortest bond (to Hf)", "isotope": "17O", "quadrupole_coupling_size_MHz": 1.35, "highest_NQR_line_MHz": 0.387}, "O4": {"Vzz_1e21_V_per_m2": -2.5, "asymmetry": 0.51, "Vzz_axis": "at 85° to its shortest bond (to Hf)", "isotope": "17O", "quadrupole_coupling_size_MHz": 1.55, "highest_NQR_line_MHz": 0.444}, "O5": {"Vzz_1e21_V_per_m2": -3.21, "asymmetry": 0.26, "Vzz_axis": "at 82° to its shortest bond (to Hf)", "isotope": "17O", "quadrupole_coupling_size_MHz": 1.99, "highest_NQR_line_MHz": 0.589}, "O6": {"Vzz_1e21_V_per_m2": -3.03, "asymmetry": 0.57, "Vzz_axis": "at 85° to its shortest bond (to Hf)", "isotope": "17O", "quadrupole_coupling_size_MHz": 1.88, "highest_NQR_line_MHz": 0.533}, "O7": {"Vzz_1e21_V_per_m2": 1.6, "asymmetry": 0.44, "Vzz_axis": "at 88° to its shortest bond (to Hf)", "isotope": "17O", "quadrupole_coupling_size_MHz": 0.992, "highest_NQR_line_MHz": 0.287}, "O8": {"Vzz_1e21_V_per_m2": 2.27, "asymmetry": 0.37, "Vzz_axis": "at 79° to its shortest bond (to Hf)", "isotope": "17O", "quadrupole_coupling_size_MHz": 1.41, "highest_NQR_line_MHz": 0.412}, "O9": {"Vzz_1e21_V_per_m2": -2.68, "asymmetry": 0.52, "Vzz_axis": "at 79° to its shortest bond (to Hf)", "isotope": "17O", "quadrupole_coupling_size_MHz": 1.66, "highest_NQR_line_MHz": 0.475}, "O10": {"Vzz_1e21_V_per_m2": 1.59, "asymmetry": 0.22, "Vzz_axis": "at 55° to its shortest bond (to Hf)", "isotope": "17O", "quadrupole_coupling_size_MHz": 0.982, "highest_NQR_line_MHz": 0.292}, "O11": {"Vzz_1e21_V_per_m2": -2.09, "asymmetry": 0.28, "Vzz_axis": "at 83° to its shortest bond (to Hf)", "isotope": "17O", "quadrupole_coupling_size_MHz": 1.29, "highest_NQR_line_MHz": 0.382}, "O12": {"Vzz_1e21_V_per_m2": 2.04, "asymmetry": 0.41, "Vzz_axis": "at 51° to its shortest bond (to Hf)", "isotope": "17O", "quadrupole_coupling_size_MHz": 1.26, "highest_NQR_line_MHz": 0.366}, "O13": {"Vzz_1e21_V_per_m2": -2.39, "asymmetry": 0.91, "Vzz_axis": "at 85° to its shortest bond (to Hf)", "isotope": "17O", "quadrupole_coupling_size_MHz": 1.48, "highest_NQR_line_MHz": 0.398}, "O14": {"Vzz_1e21_V_per_m2": -1.77, "asymmetry": 0.84, "Vzz_axis": "at 79° to its shortest bond (to Hf)", "isotope": "17O", "quadrupole_coupling_size_MHz": 1.1, "highest_NQR_line_MHz": 0.298}, "O15": {"Vzz_1e21_V_per_m2": 1.99, "asymmetry": 0.39, "Vzz_axis": "at 74° to its shortest bond (to Hf)", "isotope": "17O", "quadrupole_coupling_size_MHz": 1.23, "highest_NQR_line_MHz": 0.36}, "O16": {"Vzz_1e21_V_per_m2": 2.06, "asymmetry": 0.39, "Vzz_axis": "at 77° to its shortest bond (to Hf)", "isotope": "17O", "quadrupole_coupling_size_MHz": 1.27, "highest_NQR_line_MHz": 0.371}}}, "ground_state": {"method": "r²SCAN", "program": "dft", "energy_above_hull_meV_per_atom": 44, "magnetic_order": "none"}, "notes_on_the_results": {"notes": ["By Löwdin's projections, O5's p orbital along the axis of Vzz holds 1.72 electrons, and the two across it 1.64 each on average; O6's p orbital along the axis of Vzz holds 1.72 electrons, and the two across it 1.65 each on average; O9's p orbital along the axis of Vzz holds 1.71 electrons, and the two across it 1.65 each on average. These counts move charge from anions to cations, so they compare only between sites with like neighbours, and to about 0.03 electron. In our tests an imbalance of under 0.2 electron followed the gradient poorly.", "Where the asymmetry is near 1, Vzz's sign and axis say little.", "The remaining notes are on the crystal's structure and ground state.", "The ground state's band edges weren't searched for again with spin–orbit coupling, so its gap with that may be too wide."]}, "run_times": {"this_property": ["r²SCAN single point with electric field gradients (24 atoms, 150 k-points): 30 s on 16 vCPUs (AMD EPYC).", "r²SCAN single point (24 atoms, 150 k-points): 57 s on 16 vCPUs (AMD EPYC).", "Together these used 23 vCPU-minutes."]}}